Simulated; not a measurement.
{"formula": "NaMn(CO3)2", "space_group": "P-1", "property": "magnetic ground state among collinear orders", "method": {"name": "r²SCAN+U (U = 1.7 eV on Mn)", "program": "dft", "known_error": "On oxides and halides with a U in our tests, it told rightly whether a magnet has a net moment or is an antiferromagnet in 158 of 184, missed measured ordered moments by 0.3 μB on average, and gave an order to 10 of 11 that really have none. Its competing phases and elements may have used any of our builds. Put on one zero, their energies agreed within 0.13 meV per atom in nine of ten, but about one magnetic run in fifty ended in another state."}, "notes": ["The moments are spins alone, and a site's is that within a sphere whose radius is about 0.4 of its atom's shortest bond.", "A label such as O3 counts that element's sites, in the structure's order.", "In our tests on oxides, the gap in r²SCAN with a U missed measured ones by 0.5 eV on average, and was about as often too wide as too narrow."], "caution": "Some of these results are doubtful; see the notes after them.", "values": {"magnetic_order": "antiferromagnetic", "kind_of_order_is_decided_in_this_method": true, "net_moment_μB_per_formula_unit": 0.0, "site_moments_μB": {"Mn": [3.43, -3.43], "O3": [0.03, -0.03]}, "list_of_orders": [{"order": "the ground state's order (spins opposed in none of the Mn–Mn pairs at 4.63 Å, all at 4.78 Å and all at 5.91 Å)", "energy_meV_per_magnetic_atom": -8.2}, {"order": "spins opposed in none of the Mn–Mn pairs at 4.63 Å, all at 4.78 Å and none at 5.91 Å", "energy_meV_per_magnetic_atom": -8.1}, {"order": "parallel spins", "energy_meV_per_magnetic_atom": 0}, {"order": "spins opposed in none of the Mn–Mn pairs at 4.63 Å, none at 4.78 Å and all at 5.91 Å", "energy_meV_per_magnetic_atom": 0.0}, {"order": "spins opposed in all of the Mn–Mn pairs at 4.63 Å, none at 4.78 Å and all at 5.91 Å", "energy_meV_per_magnetic_atom": 0.3}]}, "structure": {"cell": {"a": 4.626, "b": 4.785, "c": 5.907, "alpha": 91.31, "beta": 111.52, "gamma": 118.05}, "sites": [["Na", "1a", 0, 0, 0], ["Mn", "1g", 0, 0.5, 0.5], ["C", "2i", 0.4832, 0.2518, 0.7162], ["O", "2i", 0.223, 0.2888, 0.7173], ["O", "2i", 0.2378, 0.4968, 0.2889], ["O", "2i", 0.4672, 0.9839, 0.7325]], "relaxed_in": "r²SCAN+U (U = 1.7 eV on Mn)", "starting_structure": "a calculated one, made by putting other elements into a structure from the Materials Project or the Crystallography Open Database and relaxing it with the learned potential PET-OMat"}, "ground_state": {"method": "r²SCAN+U", "program": "dft", "energy_above_hull_meV_per_atom": 0}, "notes_on_the_results": {"notes": ["By their coarse meshes of k-points, the list's energies can be several meV off.", "Spins are parallel out to 4.63 Å, and opposed in all of the Mn–Mn pairs at 4.78 Å and in all at 4.85 Å. The spins form alternating (0 1 −1) layers, 3.7 Å apart.", "This is the lowest state found from eight collinear starts. The list's distances and energies, per Mn, are from rougher runs with fewer k-points, on the structure relaxed from parallel spins. With the full k-points, and relaxed only where that promised a gain, this state lies 8.2 meV per Mn below parallel spins. Relaxing this order promised next to no gain, so its structure is the one to which the parallel start relaxed. The list leaves out further states, from +0.3 up.", "The electrons with a U may settle in several states, and this is the lowest that a search found in this cell."]}}